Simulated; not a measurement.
{"conductor": "Mo (bcc)", "boundary": "Σ9 (221)[1-10] symmetric tilt boundary", "disorientation_deg": 38.9, "guest": "Mg", "series": ["The resistance that guests add to the Σ9 (221)[1-10] symmetric tilt boundary of Mo (bcc)", "The resistance that Mg adds to conductors' grain boundaries"], "method": "Landauer transmission at zero bias between two semi-infinite perfect crystals, from plane-wave PAW DFT in our DFT code, in r²SCAN, PBEsol and LAK (the meta-GGA of Lebeda, Aschebrock and Kümmel), all on one structure. The junction's potential comes from a slab of 95 atoms, with about 15 Å or more of each crystal, k-points that span 38 Å or more, a Gaussian smearing of 0.1 eV and no search for lower electronic states. Each crystal's potential comes from a bulk run of its own. The plane waves fade out smoothly around 450 eV in r²SCAN, 300 eV in PBEsol and 570 eV in LAK. The conductance per area, G, is averaged over the electrons' energies at 300 K, with the atoms at rest, and is summed over 1,061 inequivalent k-points in r²SCAN, which the program refined. With G₁ and G₂ the perfect crystals' ballistic conductances, the specific resistance is 1/G − (1/G₁ + 1/G₂)/2, a formula that takes the arriving electrons' directions to be randomised. 1 fΩ m² is 10⁻¹⁵ Ω m². Those sizes and methods are of the cell with 3.36 guests per nm². The clean boundary has the same cutoffs, in its own repeat.", "structure_found_by": "The clean boundary is flat, ordered and at 0 K. 2,427 trials on interatomic potentials, ranked by the learned potential PET-MAD, proposed its forms. r²SCAN relaxed the best in a periodic bicrystal, whose boundaries are about 13 Å apart, and this is the lowest that ended soundly, or the simplest that ties with it. It was then set between two perfect crystals at r²SCAN's lattice, which were held at the offset of that bicrystal's grains, and r²SCAN relaxed the 20 Å between them again, in a slab with about 7 Å or more of each. At 1.12 guests per nm², a learned potential proposed the guest's sites, r²SCAN relaxed 6 of them, and the lowest sound one was taken. Each denser cell starts from that site in a smaller repeat, with no new search, so it needn't be the lowest form at its coverage, and whether it would form wasn't calculated. Every cell was relaxed as a bicrystal with guests at one of its two boundaries, whose grains could part and slide, and then between perfect crystals as the clean one was. The guests are an ordered array, and not a random one. The dilute guest had no moment over 0.1 μB, so no cell has spin.", "tests": "On 15 ordered grain boundaries in 11 conductors, 25 Å of each crystal in the slab changed the resistance by at most 0.5%. Relaxing a region about 10 Å thicker around each of those boundaries changed its resistance by at most 2%. As a second code, SIESTA with TBtrans repeated 200 of our smaller ordered boundaries in PBEsol, on the same structures and by the same formula. Of those, 95 had a guest, and 183 were drawn at random. It gave no result on 2 more. Our DFT code's whole resistance differed from SIESTA's by a median 1.3%, and by at most 20%. In seven null tests, in which the guest was the host's own atom in a shaken supercell, the resistance came within 1.5% of the clean boundary's, and our margin for a real change is twice that. Without the refined run, what the guests add in the main method moved by a median 0.2% of the clean boundary's resistance, and by at most 3%, in 51 cells of 19 cases. A null test at copper's coherent twin was then 3.6% off, so without that run the margin is 7% at a boundary that reflects under a tenth.", "lab_check": "We found no usable measurement of what a known amount of an impurity adds to a boundary's resistance. On elemental metals' clean boundaries this method missed its lab check, as in earlier studies, since real polycrystals resisted up to several times as much.", "the_dilute_site": {"about": "In r²SCAN, PBEsol and RPBE, on r²SCAN's structures, scaled to each method's lattice, at a fixed length and at 0 K. A negative energy favours the boundary over the guest's lowest site in the bulk. In 20 tests, twice the area moved such an energy by about 0.04 eV on average (3 to 6% of the mean size), and by 0.2 eV at most. The lab check above isn't of these energies.", "sort": "in place of Mo", "distance_from_the_boundary's_plane_A": 0.61, "segregation_energy_eV": {"r²SCAN": -0.93, "PBEsol": -0.87, "RPBE": -0.91}}, "by_coverage": [{"guests_per_nm2": 1.12, "guests'_spacing_along_their_rows_and_between_those_A": [9.5, 9.4], "doubts": ["Some of these results are doubtful; see the notes after them."], "results": {"r²SCAN": {"specific_resistance_fOhm_m2": 0.899, "conductance_per_fOhm_m2": 0.5763, "perfect_crystal's_ballistic_conductance_per_fOhm_m2": 1.2, "percent_of_channels_reflected": 51.8, "program's_estimate_of_the_k_sum's_error_in_the_conductance_percent": 0.8}, "PBEsol": {"specific_resistance_fOhm_m2": 0.861, "conductance_per_fOhm_m2": 0.5995, "perfect_crystal's_ballistic_conductance_per_fOhm_m2": 1.24, "percent_of_channels_reflected": 51.6, "program's_estimate_of_the_k_sum's_error_in_the_conductance_percent": 0.8}, "LAK": {"specific_resistance_fOhm_m2": 0.943, "conductance_per_fOhm_m2": 0.552, "perfect_crystal's_ballistic_conductance_per_fOhm_m2": 1.15, "percent_of_channels_reflected": 52.1, "program's_estimate_of_the_k_sum's_error_in_the_conductance_percent": 0.8}}, "clean_boundary's_specific_resistance_fOhm_m2": {"r²SCAN": 0.894, "PBEsol": 0.846, "LAK": 0.944}, "added_resistance_fOhm_m2": {"r²SCAN": 0.006, "PBEsol": 0.015, "LAK": -0.001}, "added_as_percent_of_the_clean": {"r²SCAN": 1, "PBEsol": 2, "LAK": 0}, "agreement": "The change is within our margin of 3% in every method.", "in_r²SCAN": {"guest's_neighbours_within_1.25_times_its_shortest_bonds_A": {"Mo": [2.82, 2.82, 2.92, 2.92, 2.94, 2.94, 3.06, 3.18, 3.24, 3.29, 3.31, 3.38, 3.38]}, "widening_over_the_clean_boundary_A": 0.03, "grains'_slide_from_the_start_A": 0.05, "largest_change_in_a_distance_under_3.5_A_from_the_start_A": 0.04, "guest's_Bader_charge_e": 1.57}, "notes_on_the_results": {"doubts": ["In r²SCAN and PBEsol and LAK this cell or the clean one lacks the second, refined self-consistent run, so their difference is less sure."]}}, {"guests_per_nm2": 3.36, "guests'_spacing_along_their_rows_and_between_those_A": [4.5, 6.7], "doubts": ["Some of these results are doubtful; see the notes after them."], "results": {"r²SCAN": {"specific_resistance_fOhm_m2": 1.11, "conductance_per_fOhm_m2": 0.5139, "perfect_crystal's_ballistic_conductance_per_fOhm_m2": 1.2, "percent_of_channels_reflected": 57.1, "program's_estimate_of_the_k_sum's_error_in_the_conductance_percent": 0.7}, "PBEsol": {"specific_resistance_fOhm_m2": 1.05, "conductance_per_fOhm_m2": 0.5378, "perfect_crystal's_ballistic_conductance_per_fOhm_m2": 1.24, "percent_of_channels_reflected": 56.5, "program's_estimate_of_the_k_sum's_error_in_the_conductance_percent": 0.7}, "LAK": {"specific_resistance_fOhm_m2": 1.19, "conductance_per_fOhm_m2": 0.4857, "perfect_crystal's_ballistic_conductance_per_fOhm_m2": 1.15, "percent_of_channels_reflected": 57.8, "program's_estimate_of_the_k_sum's_error_in_the_conductance_percent": 0.8}}, "clean_boundary's_specific_resistance_fOhm_m2": {"r²SCAN": 0.894, "PBEsol": 0.846, "LAK": 0.944}, "added_resistance_fOhm_m2": {"r²SCAN": 0.218, "PBEsol": 0.205, "LAK": 0.246}, "added_as_percent_of_the_clean": {"r²SCAN": 24, "PBEsol": 24, "LAK": 26}, "agreement": "All 3 methods with a value have it raise the resistance, by 24% to 26%.", "in_r²SCAN": {"guest's_neighbours_within_1.25_times_its_shortest_bonds_A": {"Mo": [2.81, 2.81, 2.93, 2.93, 2.93, 2.93, 3.08, 3.3, 3.3, 3.3, 3.3, 3.37, 3.38]}, "widening_over_the_clean_boundary_A": 0.09, "grains'_slide_from_the_start_A": 0.23, "largest_change_in_a_distance_under_3.5_A_from_the_start_A": 0.15, "guest's_Bader_charge_e": 1.56}, "notes_on_the_results": {"doubts": ["In r²SCAN and PBEsol and LAK this cell or the clean one lacks the second, refined self-consistent run, so their difference is less sure.", "In the transmission's longer slab r²SCAN leaves a force of 0.11 eV/Å on a relaxed atom."]}}], "the_boundary": {"about": "In r²SCAN, for the clean boundary in the periodic bicrystal. A bond joins atoms within 3.8 Å. An atom is disturbed if its neighbours lie, as a root mean square, over a tenth of the shortest bond from their places in either grain.", "lattice_constants_A": [3.151, 3.151, 3.151], "energy_J_m2": 2.258, "excess_volume_A3_per_A2": 0.25, "repeat's_area_A2": 29.8, "the_boundary's_plane_is": "no mirror or glide plane", "disturbed_atoms_per_nm2": 33.6, "net_bonds_missing_per_nm2": 13.4, "shortest_distances_A": {"bicrystal": {"Mo–Mo": 2.41}, "bulk": {"Mo–Mo": 2.73}}}, "structure_at_3.36_guests_per_nm2": {"guest's_place_among_the_atoms_between_counted_from_0": 18, "repeat_in_the_plane_A": [[4.4559, 0.0, 0.0], [2.2279, 6.6838, 0.0]], "lower_crystal": {"fills_the_heights_below_A": 3.035, "vectors_A": [[-4.4559, 0.0, 0.0], [-2.2279, -6.6838, 0.0], [-2.2279, -1.4853, 0.5251]], "atoms_A": [["Mo", 2.229, 1.352, 6.449]]}, "atoms_between_A": [["Mo", 4.457, 3.576, 3.303], ["Mo", 2.229, 2.096, 3.825], ["Mo", 4.457, 0.61, 4.346], ["Mo", 4.457, 5.816, 4.864], ["Mo", 2.229, 4.328, 5.403], ["Mo", 4.457, 2.84, 5.922], ["Mo", 2.229, 1.352, 6.442], ["Mo", 2.229, 6.552, 6.969], ["Mo", 4.457, 5.062, 7.505], ["Mo", 2.229, 3.573, 8.016], ["Mo", 4.456, 2.097, 8.551], ["Mo", 2.229, 0.611, 9.063], ["Mo", 2.229, 5.796, 9.587], ["Mo", 4.457, 4.331, 10.127], ["Mo", 2.229, 2.842, 10.689], ["Mo", 4.456, 1.397, 11.082], ["Mo", 4.457, 6.493, 11.681], ["Mo", 2.228, 5.042, 12.096], ["Mg", 4.457, 3.703, 13.44], ["Mo", 4.457, 0.625, 13.443], ["Mo", 2.229, 1.99, 13.442], ["Mo", 2.229, 5.036, 14.79], ["Mo", 4.457, 6.494, 15.2], ["Mo", 4.457, 1.398, 15.8], ["Mo", 2.229, 2.842, 16.196], ["Mo", 4.457, 4.331, 16.758], ["Mo", 2.229, 5.799, 17.297], ["Mo", 2.229, 0.613, 17.821], ["Mo", 4.457, 2.1, 18.335], ["Mo", 2.229, 3.575, 18.873], ["Mo", 4.457, 5.066, 19.382], ["Mo", 2.229, 6.558, 19.912], ["Mo", 2.229, 1.358, 20.442], ["Mo", 4.457, 2.842, 20.965], ["Mo", 2.229, 4.33, 21.482], ["Mo", 4.457, 5.815, 22.012], ["Mo", 4.457, 0.607, 22.534]], "upper_crystal": {"fills_the_heights_above_A": 22.8, "vectors_A": [[4.4559, 0.0, 0.0], [2.2279, 6.6838, 0.0], [2.2279, 1.4853, 0.5251]], "atoms_A": [["Mo", 4.457, 5.07, 19.386]]}}, "run_times": ["r²SCAN relaxation between two leads, in our DFT code (63 atoms): 13 s on one H200.", "r²SCAN relaxation of a bicrystal and its third vector, in our DFT code, 2 runs (144 atoms): 137 to 184 s each on 32 vCPUs (AMD EPYC, AMD EPYC 9755).", "r²SCAN relaxation between two leads, in our DFT code, 2 runs (63 to 186 atoms): 74 to 558 s each on 32 vCPUs (AMD EPYC, AMD EPYC 9755).", "transmission in our DFT code, with no result as it passed its time limit: 36,004 s on 32 vCPUs (Intel Xeon).", "r²SCAN transmission in our DFT code, 2 runs (95 to 282 atoms): 70 to 763 s each on one H100.", "PBEsol transmission in our DFT code, 2 runs (95 to 282 atoms): 1,147 to 13,898 s each on 32 vCPUs (AMD EPYC, Intel Xeon).", "LAK transmission in our DFT code, in which at least one calculation stopped for want of memory: 605 s on 32 vCPUs (AMD EPYC).", "LAK transmission in our DFT code, 2 runs (95 to 282 atoms): 82 to 775 s each on one H100.", "PBEsol transmission in our DFT code (95 atoms): 64 s on one H100.", "r²SCAN relaxation of a bicrystal and its third vector, in our DFT code, 2 runs (48 atoms): 133 to 186 s each on 16 vCPUs (Intel Xeon).", "r²SCAN transmission in our DFT code (95 atoms): 2,027 s on 32 vCPUs (AMD EPYC).", "LAK transmission in our DFT code (95 atoms): 2,045 s on 32 vCPUs (Intel Xeon)."]}